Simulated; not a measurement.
{"formula": "ZnSnF6", "space_group": "R-3", "property": "phonon spectrum", "method": {"name": "harmonic phonons by finite displacements in r²SCAN", "program": "The DFT code for the forces and phonopy 4.13 for the interpolation, with our own scripts for the force constants and sums", "known_error": "In our tests of r²SCAN on insulators without moments, the highest optical frequency at Γ, without any longitudinal shift, was typically 1.3% from the measured one (91 crystals) and the entropy at 298 K 1.2% (62), with nine in ten within about 6 and 4%, but one soft polar mode was 30% too low."}, "notes": ["The force constants are from frozen waves at 4 distinct wavevectors, on a superlattice that is at least 10 Å across.", "The LO–TO splitting is from Born charges and ε∞ found by perturbation theory with r²SCAN.", "The optical frequencies at Γ are without the shift of the longitudinal modes.", "The sums over the modes are given whether or not the crystal survives to each temperature, and leave out anharmonicity and thermal expansion.", "An instability between the calculated wavevectors could be missed, as could a weak one to a uniform strain.", "The Debye temperature is that of a Debye spectrum with the same mean frequency, and can lie far from the usual one, which rests on the sound waves.", "The dispersion's lines are in the reciprocal axes of the conventional cell, and run from Γ up to the wave that doubles the primitive cell. A point with * is interpolated, which is least sure for the lowest branches, and can make a real mode imaginary. At ζ = 0 the longitudinal modes have their shift for that direction.", "Wavevectors q are in the reciprocal axes of the conventional cell.", "The values leave out spin–orbit coupling.", "The remaining notes are on the crystal's structure and ground state.", "The gap of a halide in r²SCAN is typically 25 to 35% too narrow, by our tests."], "structure": {"cell": {"a": 5.137, "c": 13.936}, "sites": [["Zn", "3a", 0, 0, 0], ["Sn", "3b", 0, 0, 0.5], ["F", "18f", 0.0037, 0.373, 0.2488]], "relaxed_in": "r²SCAN", "starting_structure": "a calculated one from the Materials Project"}, "values": {"has_imaginary_modes": false, "highest_frequency_cm-1": 644, "optical_frequencies_at_gamma_cm-1": [122, 122, 146, 146, 165, 175, 175, 197, 213, 260, 275, 275, 296, 296, 300, 451, 451, 556, 559, 559, 617], "highest_longitudinal_frequency_at_gamma_cm-1": 637, "frequencies_at_zone_boundary_cm-1": {"q = (0, 1/2, 1)": [55, 57, 82, 128, 136, 138, 148, 162, 173, 176, 209, 219, 233, 257, 283, 300, 320, 347, 452, 557, 559, 563, 563, 595], "q = (1/2, 0, 1/2)": [85, 91, 95, 108, 122, 126, 154, 161, 190, 191, 226, 230, 236, 259, 282, 290, 304, 317, 487, 492, 532, 533, 607, 634], "q = (0, 0, 3/2)": [90, 90, 103, 103, 126, 136, 174, 174, 174, 174, 223, 234, 263, 263, 287, 288, 288, 298, 490, 490, 532, 532, 608, 644]}, "dispersion_cm-1": {"(ζ, 0, 0)": {"ζ = 0": [0, 0, 0, 122, 122, 146, 156, 165, 175, 197, 202, 213, 260, 275, 275, 296, 300, 341, 451, 451, 556, 559, 617, 630], "ζ = 3/8*": [66, 67, 96, 111, 122, 136, 152, 160, 180, 194, 216, 224, 243, 266, 273, 294, 303, 333, 468, 489, 540, 550, 606, 627], "ζ = 3/4*": [52, 88, 102, 114, 120, 146, 150, 166, 178, 191, 207, 232, 249, 265, 281, 290, 307, 317, 478, 492, 533, 557, 603, 627], "ζ = 9/8*": [63, 72, 102, 112, 119, 147, 157, 165, 177, 186, 214, 240, 253, 270, 274, 290, 301, 312, 468, 492, 540, 549, 607, 635], "ζ = 3/2": [55, 57, 82, 128, 136, 138, 148, 162, 173, 176, 209, 219, 233, 257, 283, 300, 320, 347, 452, 557, 559, 563, 563, 595]}, "(ζ, ζ, 0)": {"ζ = 0": [0, 0, 0, 122, 122, 146, 156, 165, 175, 197, 202, 213, 260, 275, 275, 296, 300, 341, 451, 451, 556, 559, 617, 630], "ζ = 1/6*": [40, 70, 72, 114, 121, 146, 154, 159, 180, 189, 208, 234, 249, 255, 284, 290, 300, 337, 462, 476, 542, 559, 609, 628], "ζ = 1/4*": [57, 92, 97, 114, 116, 133, 148, 159, 181, 194, 219, 232, 241, 249, 275, 295, 306, 333, 478, 489, 532, 559, 603, 622], "ζ = 1/3*": [70, 88, 90, 114, 125, 136, 144, 158, 182, 195, 213, 222, 241, 257, 268, 295, 321, 331, 478, 502, 541, 560, 598, 611], "ζ = 1/2": [55, 57, 82, 128, 136, 138, 148, 162, 173, 176, 209, 219, 233, 257, 283, 300, 320, 347, 452, 557, 559, 563, 563, 595]}, "(0, 0, ζ)": {"ζ = 0": [0, 0, 0, 122, 122, 146, 146, 175, 175, 180, 213, 259, 260, 275, 275, 296, 296, 306, 451, 451, 559, 559, 617, 637], "ζ = 3/8*": [28, 28, 40, 121, 121, 148, 148, 176, 177, 177, 214, 257, 263, 273, 273, 295, 295, 305, 455, 455, 556, 556, 615, 639], "ζ = 3/4*": [54, 54, 76, 118, 118, 153, 153, 165, 181, 181, 216, 249, 269, 269, 271, 292, 292, 304, 467, 467, 549, 549, 612, 641], "ζ = 9/8*": [77, 77, 106, 111, 111, 150, 163, 163, 181, 181, 220, 240, 264, 264, 281, 289, 289, 301, 482, 482, 538, 538, 609, 643], "ζ = 3/2": [90, 90, 103, 103, 126, 136, 174, 174, 174, 174, 223, 234, 263, 263, 287, 288, 288, 298, 490, 490, 532, 532, 608, 644]}}, "density_of_states": {"bin_width_cm-1": 40, "percent_of_modes": [1, 6, 10, 14, 12, 9, 10, 9, 4, 0, 0, 4, 4, 9, 2, 6, 0]}, "mean_frequency_cm-1": 280, "mean_frequency_by_element_cm-1": {"Zn": 190, "Sn": 222, "F": 305}, "debye_temperature_of_the_mean_frequency_K": 537, "widest_gap_cm-1": 104, "branch_groups": [{"branches": 18, "range_cm-1": [0, 347], "kinetic_energy_percent": {"F": 70, "Zn": 17, "Sn": 14}}, {"branches": 6, "range_cm-1": [451, 644], "kinetic_energy_percent": {"F": 91}}], "zero_point_energy_meV_per_atom": 52.1, "vibrational_free_energy_meV_per_atom": {"50 K": 52, "100 K": 49, "200 K": 37, "298 K": 15, "600 K": -89, "1000 K": -285}, "vibrational_entropy_J_per_K_mol_atoms": {"50 K": 2.1, "100 K": 7.2, "200 K": 17.1, "298 K": 24.8, "600 K": 40.6, "1000 K": 52.9}, "isochoric_heat_capacity_J_per_K_mol_atoms": {"50 K": 4.4, "100 K": 10.7, "200 K": 17.7, "298 K": 20.9, "600 K": 23.7, "1000 K": 24.5}, "isochoric_specific_heat_at_298_K_J_per_g_K": 0.56, "mean_on_site_force_constant_N_per_m": {"Zn": 174, "Sn": 560, "F": 138}, "rms_displacement_along_one_axis_at_298_K_Å": {"Zn": 0.095, "Sn": 0.085, "F": 0.121}, "rms_displacement_along_one_axis_at_0_K_Å": {"Zn": 0.043, "Sn": 0.035, "F": 0.065}, "rms_displacement_by_axis_at_298_K_Å": {"Zn": {"c": 0.09, "perpendicular to c": 0.097}, "Sn": {"c": 0.081, "perpendicular to c": 0.088}, "F": {"c": 0.122, "perpendicular to c": 0.12}}}, "ground_state": {"method": "r²SCAN", "program": "dft", "energy_above_hull_meV_per_atom": 0, "magnetic_order": "none"}, "notes_on_the_results": {"notes": ["The zone's boundary is listed only where a wave doubles the cell. The softest mode there has 44% of its kinetic energy on Sn, 28% on F and 27% on Zn."]}, "run_times": {"this_property": ["r²SCAN single point, 43 runs: from 7 s (8 atoms, 128 k-points) to 18 s (16 atoms, 64 k-points) on 4 vCPUs (AMD EPYC), summing to 9.9 min.", "r²SCAN DFPT permittivity and Born charges with their ground state (8 atoms, 98 k-points, further k-points of its own for the field's response): 6 s on 16 vCPUs (AMD EPYC).", "phonopy, phonon spectrum and thermal properties from given force constants (8 atoms): 4 s on 4 vCPUs (AMD EPYC).", "phonopy, phonon density of states from given force constants (8 atoms): 3 s on 4 vCPUs (AMD EPYC).", "phonopy, phonon dispersion from given force constants (8 atoms): 2 s on 4 vCPUs (AMD EPYC).", "Together these used 42 vCPU-minutes."]}}